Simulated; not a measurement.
{"formula": "RbKOs2O8", "space_group": "I-4m2", "property": "effective masses", "method": {"name": "r²SCAN without spin–orbit coupling or phonons, as the bare bands' conductivity masses, averaged over each edge's carriers at 300 K", "program": "The DFT code and BoltzTraP2 26.3.1"}, "notes": ["A carrier's mass is the harmonic mean over directions.", "The distance to the next band is the least at one k-point, among the states within 0.1 eV of the edge.", "A density-of-states mass is that of one band with both spins which would hold as many carriers.", "Spin–orbit coupling on its heavy atoms can change the masses markedly.", "The moments are held in their order, which a real crystal may have lost at 300 K. Another order, even of nearly the same energy, can halve or double a heavy mass.", "Coordinates of k are in the reciprocal axes of the conventional cell.", "The remaining notes are on the crystal's structure and ground state.", "The magnetic orders were compared without spin–orbit coupling, which is strong on Os, and can change which is lowest.", "r²SCAN can choose the wrong magnetic order, or give one to a crystal that really has none."], "caution": "Some of these results are doubtful; see the notes after them.", "values": {"electron_mass_mₑ": 14, "electron_masses_by_direction_mₑ": {"in the ab plane": 37, "along c": 6.2}, "electron_density_of_states_mass_mₑ": 9.9, "effective_density_of_conduction_states_at_300_K_per_cm3": 7.9e+20, "conduction_bottom_at": "zone-boundary point k = (0.5, 0.5, 0)", "distance_to_the_next_conduction_band_of_its_spin_eV": 0.09, "distance_to_the_conduction_bottom_of_the_other_spin_eV": 0.25, "hole_mass_mₑ": 9.2, "hole_masses_by_direction_mₑ": {"in the ab plane": 8.7, "along c": 10}, "hole_density_of_states_mass_mₑ": 4.9, "effective_density_of_valence_states_at_300_K_per_cm3": 2.8e+20, "valence_top_at": "zone-boundary point k = (1, 0, 0)", "distance_to_the_next_valence_band_of_its_spin_eV": 0.07, "distance_to_the_valence_top_of_the_other_spin_eV": "over 3"}, "structure": {"cell": {"a": 8.16, "c": 7.317}, "sites": [["Rb", "2a", 0, 0, 0], ["K", "2c", 0, 0.5, 0.25], ["Os", "2b", 0, 0, 0.5], ["Os", "2d", 0, 0.5, 0.75], ["O", "8i", 0.18, 0, 0.628], ["O", "8i", 0.3317, 0, 0.1041]], "relaxed_in": "r²SCAN", "starting_structure": "a calculated one from the Alexandria database"}, "ground_state": {"method": "r²SCAN", "program": "dft", "energy_above_hull_meV_per_atom": 43, "magnetic_order": "ferromagnetic"}, "notes_on_the_results": {"notes": ["Holes, whose edge lies at the zone-boundary point k = (1, 0, 0): 8.67 mₑ in the ab plane and 10.4 along c, with a harmonic mean of 9.18. Their density-of-states mass, that of one band with both spins which would hold as many carriers as all their valleys do, is 4.94 mₑ. At the edge's own wavevector, the next band of its spin lies 0.19 eV lower. Among the states within 0.1 eV of the edge, that vertical distance falls to about 0.07 eV. The other spin's edge lies about 3.29 eV lower.", "The gap of these bands, 0.24 eV, is well under HSE06's, 1.57, but HSE06 can overstate the gaps of such compounds, so either may be the nearer.", "The real crystal may be a metal, without these band edges.", "The remaining notes are on the crystal's structure and ground state.", "Without a U, the gap in r²SCAN of a compound with moments on an open d shell can be several times too narrow."], "on_the_method": {"known_error": "We have no test on magnets or on bands as narrow as its electrons' and holes', whose masses depend strongly on the functional, and whose real carriers often hop as small polarons."}}, "run_times": {"this_property": ["r²SCAN single point with band energies, 4 runs (12 atoms, 256 k-points, spin-polarised): from 13 s (bands at 30 k-points) to 72 s (bands at 320 k-points) on 16 vCPUs, summing to 3.1 min.", "BoltzTraP2, band interpolation and Boltzmann transport (12 atoms, 6 bands, 135 irreducible k-points): 4 s on 4 vCPUs (AMD EPYC).", "Together these used 50 vCPU-minutes."]}}